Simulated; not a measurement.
{"formula": "TiMoB", "space_group": "Cmcm", "property": "optical response and colour of a metal", "method": {"name": "r²SCAN", "program": "dft", "known_error": "In our tests on 21 metals, its reflectance near 633 nm missed the measured one by 4 percentage points in the median, but by 19 to 28 in copper, TiN and AuAl₂, and in an earlier test by 38 in VN."}, "notes": ["The spectrum is that of independent particles, without local fields or spin–orbit coupling. The free electrons' damping isn't calculated, but taken as 0.1 eV. The transitions between bands are smeared by 0.1 eV, and their lifetimes, which would smooth peaks and dips, are left out.", "A reflectance is a flat surface's at normal incidence, and the colour is that of its mirror reflection in daylight. They and ε are means over polarisations. The film is free-standing and has that mean ε, and the sunlight is AM1.5G. The sphere is far smaller than the wavelength, and a value for a range is a mean over photon energy. The dip is the lowest clear local minimum from 390 to 750 nm, and its place is only rough.", "The lowest plasmon is taken as the first energy at which ε₁ rises through zero with an ε₂ under 2, or under 5 if that zero is sharp. The strongest peak of energy loss can lie far higher. Over 8 eV ε₁ often grazes zero, so the plasmon can be many eV wide, and another zero could have counted. Its energy hasn't been tested against measurement."], "structure": {"cell": {"a": 3.202, "b": 14.773, "c": 3.083}, "sites": [["Ti", "4c", 0, 0.086, 0.25], ["Mo", "4c", 0, 0.2991, 0.25], ["B", "4c", 0, 0.4681, 0.25]], "relaxed_in": "r²SCAN", "starting_structure": "a calculated one from the Alexandria database"}, "values": {"unscreened_plasma_energy_of_free_electrons_eV": 5.08, "least_unscreened_plasma_energy_over_polarisations_eV": 3.14, "polarisation_of_plasmon_and_onset": "along c", "lowest_plasmon_eV": 10.12, "interband_onset_eV": null, "reflectance_percent": {"450 nm": 53, "550 nm": 55, "633 nm": 57, "650 nm": 58}, "permittivity_at_633_nm": {"ε1": 2.3, "ε2": 28}, "dip_in_reflectance": {"wavelength_nm": 390, "reflectance_percent": 49}, "interband_ε2": {"0.5 eV": 31, "0.75 eV": 32, "1 eV": 27, "1.25 eV": 31, "1.5 eV": 31, "2 eV": 26, "3 eV": 19, "5 eV": 15}, "colour_CIELAB": {"L*": 79, "a*": 0, "b*": 2, "C*": 2}, "sunlight_absorbed_by_an_opaque_piece_percent": 41, "daylight_through_a_10_nm_film_percent": 17, "width_of_hyperbolic_range_eV": 0.0, "absorption_of_a_small_sphere_in_water_um2_per_um3": {"400 to 700 nm": 11, "700 to 1350 nm": 4.1}, "mean_interband_ε2_from_800_to_2500_nm": 30}, "ground_state": {"method": "r²SCAN", "program": "dft", "energy_above_hull_meV_per_atom": 3, "magnetic_order": "none"}, "notes_on_the_results": {"notes": ["The free electrons' plasma energy is 5.08 eV (5.4 along a, 3.1 along b and 6.2 along c). The plasmon is given for light polarised along c, where the crystal conducts best. That polarisation's ε₁ first rises through zero at 1.40 eV, but with an ε₂ of 26 that is too damped to count as a plasmon. The lowest zero that is sharp, or has little loss, is the plasmon at 10.12 eV.", "For light polarised along c, the ε₂ of the transitions between bands is already over 1 at 0.3 eV, the lowest energy that is looked at, so no onset is given. A clear window, in which it stays under 1 just above the plasmon, is looked for only where the plasmon lies under 5 eV.", "At 633 nm, depending on the polarisation, it reflects 56% along a, 61% along b and 55% along c, a contrast of 7 points by the unrounded values.", "The absorption of a small sphere of it in water has no strong, clear peak between 0.5 and 5 eV, but rises to 35 μm² per μm³ by 5 eV. The sphere's plasmon needs ε₁ near −3.5 and a small ε₂.", "From 0.47 eV to 1.40 eV, ε₁ is negative for one polarisation and positive for another, and that is the widest of several such stretches. But to count as hyperbolic it has to be larger in size than ε₂ in both, and no such range is 0.05 eV wide. Within that stretch it comes nearest at 0.68 eV, where ε is −38 + 35i along a, 23 + 40i along b and −40 + 41i along c."]}, "run_times": {"this_property": ["r²SCAN single point with independent-particle optics (6 atoms, 800 k-points, 45 empty bands, k·p interpolation between the k-points): 8.3 min on 4 vCPUs (AMD EPYC)."]}}